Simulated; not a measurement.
{"formula": "Y2MgHfO6", "space_group": "R3", "property": "effective masses", "method": {"name": "r²SCAN without spin–orbit coupling or phonons, as the bare bands' conductivity masses, averaged over each edge's carriers at 300 K", "program": "The DFT code and BoltzTraP2 26.3.1", "known_error": "We have no test on bands as narrow as its holes', whose masses depend strongly on the functional, and whose real carriers often hop as small polarons, while in our tests the electrons' masses of 12 semiconductors were 8% off HSE06's."}, "notes": ["A carrier's mass is the harmonic mean over directions.", "The distance to the next band is the least at one k-point, among the states within 0.1 eV of the edge.", "The remaining notes are on the crystal's structure and ground state.", "The gap in r²SCAN is typically 20 to 30% too narrow, by our tests."], "structure": {"cell": {"a": 5.545, "c": 14.296}, "sites": [["Y", "3a", 0, 0, 0], ["Y", "3a", 0, 0, 0.4987], ["Mg", "3a", 0, 0, 0.7194], ["Hf", "3a", 0, 0, 0.2182], ["O", "9b", 0.0606, 0.3505, 0.2851], ["O", "9b", 0.0621, 0.7025, 0.7861]], "relaxed_in": "r²SCAN", "starting_structure": "a calculated one from the Alexandria database"}, "values": {"electron_mass_mₑ": 0.72, "electron_masses_by_direction_mₑ": {"in the ab plane": 0.83, "along c": 0.57}, "electron_density_of_states_mass_mₑ": 0.67, "effective_density_of_conduction_states_at_300_K_per_cm3": 1.4e+19, "conduction_bottom_at": "Γ", "distance_to_the_next_conduction_band_eV": 0.77, "hole_mass_mₑ": 6.8, "hole_masses_by_direction_mₑ": {"in the ab plane": 8.4, "along c": 4.9}, "hole_density_of_states_mass_mₑ": 18, "effective_density_of_valence_states_at_300_K_per_cm3": 1.9e+21, "valence_top_at": "Γ", "distance_to_the_next_valence_band_eV": 0.0}, "ground_state": {"method": "r²SCAN", "program": "dft", "energy_above_hull_meV_per_atom": 66, "magnetic_order": "none"}, "run_times": {"this_property": ["r²SCAN single point with band energies (10 atoms, 4×4×4 k-mesh, bands at 74 k-points): 15 s on 4 vCPUs (AMD EPYC).", "r²SCAN single point with band energies, 4 runs (10 atoms, 4×4×4 k-mesh): from 11 s to 15 s (both of those: bands at 320 k-points) on 16 vCPUs (AMD EPYC), summing to 51 s.", "BoltzTraP2, band interpolation and Boltzmann transport (10 atoms, 6 bands, 597 irreducible k-points): 10 s on 4 vCPUs (AMD EPYC).", "Together these used 15 vCPU-minutes."]}}